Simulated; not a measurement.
{"formula": "PdTe2", "space_group": "P-3m1", "property": "relaxed structure and ground state", "method": {"name": "r²SCAN", "program": "dft", "spin_orbit_shift_from": {"band gap": "r²SCAN+SOC", "formation energy": "r²SCAN+SOC"}, "in_general": "The crystal is relaxed with density functional theory in a plane-wave PAW code, using r²SCAN, a meta-GGA functional, with spin. DFT starts from a learned potential's guess (PET-MAD or PET-OMat) where that lies near the starting structure, and from the starting structure too where the guess goes far. A few collinear magnetic orders are tried wherever a moment survives, and the relaxation keeps the starting symmetry unless such an order lowers it. All this is at 0 K, for perfectly ordered crystals, without zero-point energy, spin–orbit coupling, a Hubbard U or long-range dispersion forces."}, "structure": {"cell": {"a": 4.07, "c": 5.238}, "sites": [["Pd", "1a", 0, 0, 0], ["Te", "2d", "1/3", "2/3", 0.2613]], "relaxed_in": "r²SCAN", "starting_structure": "a measured one from the Crystallography Open Database", "before_relaxation": {"space_group": "P-3m1", "cell": {"a": 4.024, "c": 5.113}, "sites": [["Pd", "1a", 0, 0, 0], ["Te", "2d", "1/3", "2/3", 0.2663]]}}, "values": {"volume_Å3_per_atom": 25.05, "density_g_per_cm3": 7.99, "formation_energy_eV_per_atom": -0.334, "cohesive_energy_eV_per_atom": 3.21, "band_gap_eV": 0.0, "formation_energy_with_spin_orbit_eV_per_atom": -0.329, "band_gap_with_spin_orbit_eV": 0.0, "magnetic_order": "none"}, "measured": ["Measured at 113 K: a = 4.024 Å and c = 5.113 Å (Pell et al., Acta Crystallographica C, 1996; COD 2004955). The relaxed volume is 4.8% larger. In the measured cell, the relaxed fractional coordinates put every atom within 0.03 Å of its measured place."], "notes_on_the_results": {"notes": ["Relaxed PdTe₂: space group P-3m1, 3 atoms in the primitive cell, 25.05 Å³ per atom, 7.99 g/cm³", "Neighbours: Pd has 6 Te at 2.72 Å [PdTe₆ octahedron, angles 83 to 97°]. Te has 3 Pd at 2.72 Å.", "The strongest bonds, judged by their lengths, form layers, and the shortest contact between those is Te–Te at 3.43 Å.", "Formation energy: −0.334 eV per atom, from fcc Pd (space group Fm-3m, ferromagnetic in r²SCAN, unlike the real metal; the moments lower it by about 10 meV per atom) and trigonal Te (space group P3_121).", "Magnetism: no moments. No lower state came from starting with parallel or opposed spins.", "Band gap (r²SCAN): none, so it is a metal. The density of states at the Fermi level, averaged over about 0.1 eV, is 0.47 per eV per atom.", "In r²SCAN it is a metal with spin–orbit coupling and without it. The coupling hardly changes the density of states at the Fermi level, though the value then rounds to 0.48.", "In r²SCAN the coupling raises the formation energy by 0.005 eV per atom, to −0.329."]}, "run_times": {"this_calculation": ["r²SCAN single point, 10 runs: from 4 s (3 atoms, 486 k-points, light settings) to 18 s (6 atoms, 243 k-points, spin-polarised, light settings) on 4 vCPUs, summing to 90 s.", "r²SCAN relaxation (3 atoms, 486 k-points, 6 steps): 14 s on 4 vCPUs (Intel Xeon).", "r²SCAN relaxation (3 atoms, 3,328 k-points, 4 steps): 27 s on 16 vCPUs (Intel Xeon).", "r²SCAN single point with band energies (3 atoms, 800 k-points, bands at 359 k-points): 21 s on 4 vCPUs (Intel Xeon).", "r²SCAN single point with density of states (3 atoms, 2,112 k-points): 24 s on 4 vCPUs (Intel Xeon).", "r²SCAN+SOC single point with density of states (3 atoms, 2,112 k-points): 9 s on 16 vCPUs (AMD EPYC).", "Together these used 20 vCPU-minutes."]}}